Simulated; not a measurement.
{"formula": "Pb8O5(AsO4)2", "space_group": "C2/m", "property": "band gap", "method": {"name": "HSE06, without phonons or spin–orbit coupling, but for the values that name the coupling", "program": "dft", "known_error": "In our tests on 150 semiconductors to which it gave 1 to 4 eV, HSE06 missed the measured gap by 0.3 eV on average, and was up to about 1 eV too narrow in ionic ones."}, "notes": ["HSE06's band edges were sought on its k-mesh, at points where the ground state's bands lie at or near their edges, and where its own levels pointed to a narrower gap. So a place that symmetry doesn't fix is usually taken from those bands, and is only rough.", "The change that spin–orbit coupling makes to the gap is from HSE06 made self-consistent with it.", "HSE06's band edges weren't searched for again with the coupling, so its gap with that may really be narrower.", "In our tests on 16 gaps under 4 eV, HSE06 with the coupling was 0.2 eV narrower than measured on average, and it can be 1 eV narrower in an ionic crystal.", "Coordinates of k are in the reciprocal axes of the conventional cell."], "caution": "The crystal's structure or ground state is in some doubt; see the notes after the results.", "values": {"band_gap_eV": 3.14, "gap_type": "indirect", "valence_top_at": "near k = (0, 0.67, 0.5)", "conduction_bottom_at": "Γ", "least_direct_gap_eV": 3.35, "least_direct_gap_at": "Γ", "band_gap_with_spin_orbit_eV": 3.01, "least_direct_gap_with_spin_orbit_eV": 3.21}, "structure": {"cell": {"a": 10.846, "b": 10.513, "c": 14.744, "beta": 98.08}, "sites": [["Pb", "4i", 0.0679, 0, 0.217], ["Pb", "4i", 0.1729, 0, 0.6168], ["Pb", "4i", 0.2386, 0, 0.9831], ["Pb", "4i", 0.4271, 0, 0.8009], ["Pb", "8j", 0.0856, 0.2536, 0.4027], ["Pb", "8j", 0.1905, 0.233, 0.7957], ["As", "4g", 0, 0.2469, 0], ["As", "4i", 0.3432, 0, 0.4048], ["O", "4i", 0.1878, 0, 0.367], ["O", "4i", 0.2286, 0, 0.8337], ["O", "4i", 0.3621, 0, 0.5205], ["O", "8j", 0.0318, 0.1409, 0.7093], ["O", "8j", 0.0747, 0.1532, 0.931], ["O", "8j", 0.0974, 0.3674, 0.6388], ["O", "8j", 0.1046, 0.338, 0.067], ["O", "8j", 0.1869, 0.3586, 0.3052]], "relaxed_in": "r²SCAN", "starting_structure": "a measured one from the Crystallography Open Database"}, "ground_state": {"method": "r²SCAN", "program": "dft", "energy_above_hull_meV_per_atom": 0, "band_gap_eV": 2.6, "band_gap_with_spin_orbit_eV": 2.46, "magnetic_order": "none"}, "notes_on_the_results": {"notes": ["The remaining notes are on the crystal's structure and ground state.", "The ground state's band edges weren't searched for again with spin–orbit coupling, so its gap with that may be too wide."]}, "run_times": {"this_property": ["HSE06 single point with band energies, 2 runs (46 atoms): 26 s (9 k-points, bands at 1 k-point) and 61 s (16 k-points, bands at 4 k-points) on 32 vCPUs (AMD EPYC).", "HSE06+SOC single point with band energies (46 atoms, 9 k-points, bands at 1 k-point): 3.6 min on 32 vCPUs (AMD EPYC).", "Together these used 2.7 vCPU-hours."]}}